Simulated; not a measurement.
{"guest": "O", "face": "NiSi(111)", "about": "O in place of Ni, from the face inwards. That bears on whether it gathers at the face of a growing film of NiSi, or is buried in it. The face was cut from the crystal with a = 5.16, b = 3.36, c = 5.60 Å, with Ni and Si outermost.", "method": "Plane-wave PAW DFT in VASP 6.6.1, with its usual datasets at 450 eV. rev-vdW-DF2 made the structures, from the proposals of the learned potential PET-MAD. RPBE, BEEF-vdW and r²SCAN+rVV10 are single points on those, with all lengths scaled to each one's own lattice. The face is an ideal one, in a small cell with no other defect, and energies are electronic unless they say otherwise. The slab is Ni36Si40, 10.7 Å thick with its lowest 26 atoms held, in a cell of 0.77 nm² by 24.3 Å. Its k-mesh is 2×3 shifted for structures and 4×5 shifted for energies, which are extrapolated from a Gaussian smearing of 0.2 eV, and have a dipole correction. The slab's runs have no spin, and each state was tested for a magnet from one start in rev-vdW-DF2. As the clean slab relaxed, an atom moved by 0.33 Å from the ideal cut. Against rev-vdW-DF2's, lengths are +1.0% in RPBE, +0.5% in BEEF-vdW, -0.8% in r²SCAN+rVV10. The guest is counted from H2O less H2, in the gas, and the atom that it replaces from ferromagnetic solid Ni, which needn't be in equilibrium with this compound.", "search": "One Ni atom was replaced in each of 4 of its planes. At each site, PET-MAD relaxed 32 starts up to 1.5 Å off the site, and DFT the lowest one or two that stayed within 2.4 Å of it and left the other atoms on theirs. Any structure in which whole planes of the film had slid was set aside, even if lower, since these values are for the unfaulted film. The guest may be lower between the atoms, on top of the face, or where a neighbour has filled the site, none of which is sought here, and nor is any barrier.", "known_errors": ["Our check against measurements, mostly quoted ones, had only lone atoms in pure metals, with no halogen and only two on a lattice site. It added the interstitials' zero-point energies. For the deepest H's energy against the enthalpy of solution in the bulk, in 14 cases (H), rev-vdW-DF2 was off by a mean 0.11 eV (24% of their mean size), and by 21% in the changes between them, which met our mark. The first figure is 42% in RPBE, 52% in BEEF-vdW and 23% in r²SCAN+rVV10. For the face's state against the deepest, beside the enthalpy of segregation, in 15 cases (C, S, Si and H), rev-vdW-DF2 was off by a mean 0.29 eV (23% of their mean size), and by 56% in the changes between them, which missed our mark. The first figure is 25% in RPBE, 25% in BEEF-vdW and 30% in r²SCAN+rVV10. Those on a lattice site were off by 0.70 eV (50%) and 0.75 eV (79%), against measurements that we had marked beforehand as weak.", "In random samples, the differences between a case's states and tops moved by a mean 0.01 eV (1% of their mean size) and at most 0.10 eV, in 174 cases, with two more k-points each way in rev-vdW-DF2. Lone atoms' formation energies then moved by a mean 0.01 eV (1% of their mean size) and at most 0.14 eV, in 171 cases. The Bader charges' grid wasn't tested.", "Our DFT code, a second code with its own datasets, differed on the energies between states and tops by a mean 0.02 eV (1% of their mean size) and at most 0.14 eV, in 122 cases, and in r²SCAN+rVV10 by a mean 0.02 eV (1% of their mean size) and at most 0.15 eV, in 122 cases. It didn't repeat the formation energies.", "On lattice sites, a larger slab moved those differences in rev-vdW-DF2 by a mean 0.11 eV (13% of their mean size) and at most 0.53 eV, in 18 cases, and the formation energies by a mean 0.09 eV (5% of their mean size) and at most 0.59 eV, in 20 cases.", "Between the atoms, a larger slab moved those differences in rev-vdW-DF2 by a mean 0.08 eV (4% of their mean size) and at most 0.37 eV, in 9 cases, and the formation energies by a mean 0.05 eV (4% of their mean size) and at most 0.20 eV, in 9 cases.", "With three times the starts, on the same potential, 1 of 119 states and 1 of 15 tops were new or over 0.05 eV lower."], "sites": [{"site_under_the_outermost_atoms_Å": 0.3, "the_guest_lies": "beside or over the vacancy, rather than in it", "formation_energy_eV": {"rev-vdW-DF2": 0.29, "RPBE": 0.52, "BEEF-vdW": 0.23, "r²SCAN+rVV10": 0.23, "range": "0.29 eV, 91% of their mean size", "signs": "agree"}, "energy_over_that_at_4.0_Å_eV": {"rev-vdW-DF2": -1.66, "RPBE": -1.94, "BEEF-vdW": -1.93, "r²SCAN+rVV10": -1.89, "range": "0.28 eV, 15% of their mean size", "signs": "agree"}, "in_rev-vdW-DF2": {"move_off_the_site_Å": 1.75, "height_over_the_clean_face's_outermost_atoms_Å": 0.97, "nearest_neighbours_Å": {"Si": [1.68, 1.74]}, "bader_charge_e": -1.57, "largest_move_of_a_film_atom_Å": 0.66, "it_and_its_neighbours_Å": "O 0.00 0.00 0.97; Si 0.86 -0.75 -0.27; Si -0.77 1.26 0.05"}}, {"site_under_the_outermost_atoms_Å": 0.5, "the_guest_lies": "beside or over the vacancy, rather than in it", "formation_energy_eV": {"rev-vdW-DF2": 0.06, "RPBE": 0.54, "BEEF-vdW": 0.21, "r²SCAN+rVV10": 0.07, "range": "0.48 eV, 218% of their mean size", "signs": "agree"}, "energy_over_that_at_4.0_Å_eV": {"rev-vdW-DF2": -1.89, "RPBE": -1.92, "BEEF-vdW": -1.95, "r²SCAN+rVV10": -2.06, "range": "0.17 eV, 9% of their mean size", "signs": "agree"}, "in_rev-vdW-DF2": {"move_off_the_site_Å": 1.34, "height_over_the_clean_face's_outermost_atoms_Å": 0.13, "nearest_neighbours_Å": {"Si": [1.81, 1.84, 1.88]}, "bader_charge_e": -1.65, "largest_move_of_a_film_atom_Å": 0.73, "it_and_its_neighbours_Å": "O 0.00 0.00 0.13; Si -1.69 0.11 -0.52; Si 0.90 -1.56 -0.26; Si 0.30 1.84 -0.07"}}, {"site_under_the_outermost_atoms_Å": 1.7, "the_guest_lies": "beside or over the vacancy, rather than in it", "formation_energy_eV": {"rev-vdW-DF2": 0.9, "RPBE": 1.29, "BEEF-vdW": 1.01, "r²SCAN+rVV10": 0.95, "range": "0.39 eV, 38% of their mean size", "signs": "agree"}, "energy_over_that_at_4.0_Å_eV": {"rev-vdW-DF2": -1.05, "RPBE": -1.17, "BEEF-vdW": -1.15, "r²SCAN+rVV10": -1.17, "range": "0.12 eV, 11% of their mean size", "signs": "agree"}, "in_rev-vdW-DF2": {"move_off_the_site_Å": 1.9, "height_over_the_clean_face's_outermost_atoms_Å": -0.14, "nearest_neighbours_Å": {"Si": [1.7, 1.79]}, "bader_charge_e": -1.53, "largest_move_of_a_film_atom_Å": 0.31, "it_and_its_neighbours_Å": "O 0.00 0.00 -0.14; Si -0.93 -1.42 -0.09; Si -0.46 1.70 -0.44"}}, {"site_under_the_outermost_atoms_Å": 4.0, "the_guest_lies": "beside or over the vacancy, rather than in it", "formation_energy_eV": {"rev-vdW-DF2": 1.95, "RPBE": 2.46, "BEEF-vdW": 2.16, "r²SCAN+rVV10": 2.13, "range": "0.51 eV, 23% of their mean size", "signs": "agree"}, "in_rev-vdW-DF2": {"move_off_the_site_Å": 1.09, "height_over_the_clean_face's_outermost_atoms_Å": -4.37, "nearest_neighbours_Å": {"Si": [1.77, 1.8, 1.8]}, "bader_charge_e": -1.7, "largest_move_of_a_film_atom_Å": 0.29, "it_and_its_neighbours_Å": "O 0.00 0.00 -4.37; Si 1.35 -0.08 -5.51; Si 0.59 -0.69 -2.82; Si -1.41 -0.81 -5.15"}}], "doubts": ["Some of these results are doubtful; see the notes after them."], "notes_on_the_results": {"doubts": ["The state at 1.7 Å isn't the lowest that was found. A structure with the guest over 2.4 Å from the site lies 0.51 eV lower, in rev-vdW-DF2 on the structures' mesh, and such structures weren't sought for themselves.", "The state at 4.0 Å has a whole plane of the film shifted sideways by 0.3 Å, so its energy may depend on the slab's size."]}, "run_times": ["rev-vdW-DF2 single points on a crystal at several volumes in VASP, 2 runs (1 to 8 atoms): 356 to 1,259 s each on 16 vCPUs (AMD EPYC).", "RPBE single points on a crystal at several volumes in VASP, 2 runs (1 to 8 atoms): 41 to 200 s each on 16 vCPUs (AMD EPYC).", "BEEF-vdW single points on a crystal at several volumes in VASP, 2 runs (1 to 8 atoms): 380 to 592 s each on 16 vCPUs (AMD EPYC).", "r²SCAN+rVV10 single points on a crystal at several volumes in VASP, 2 runs (1 to 8 atoms): 106 to 719 s each on 16 vCPUs (AMD EPYC).", "a search with the learned potential PET-MAD, 5 runs (76 atoms): 60 to 117 s each on 16 vCPUs (AMD EPYC, Intel Xeon).", "rev-vdW-DF2 relaxation of a slab in VASP, with the learned potential PET-MAD choosing the steps, 9 runs (76 atoms): 373 to 1,925 s each on 16 vCPUs (AMD EPYC, Intel Xeon).", "rev-vdW-DF2 single point on a slab in VASP, with Bader's charges by critic2, 6 runs (76 atoms): 875 to 1,243 s each on 16 vCPUs (AMD EPYC, Intel Xeon).", "RPBE, BEEF-vdW and r²SCAN+rVV10 single points on a slab in VASP, 5 runs (76 atoms): 2,615 to 4,741 s each on 16 vCPUs (AMD EPYC, Intel Xeon).", "rev-vdW-DF2 test for spin in VASP, 5 runs (76 atoms): 1,875 to 5,685 s each on 16 vCPUs (AMD EPYC).", "rev-vdW-DF2 relaxation of a molecule, and its single points in four functionals, in VASP, 2 runs (2 to 3 atoms): 132 to 209 s each on 16 vCPUs (AMD EPYC)."]}